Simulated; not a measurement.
{"formula": "Bi2S3", "space_group": "Pnma", "property": "electric field gradients and quadrupole couplings", "method": {"name": "r²SCAN+rVV10", "program": "our DFT code", "known_error": "In our tests on 74 crystals, 83 quadrupole couplings of various elements lay typically 10% from the measured ones, and within 25% four times in five, though small ones can be far off."}, "notes": ["The gradients are for atoms at rest. Vzz is the tensor's principal value of largest size. A coupling is the size of eQVzz/h, for the isotope's tabulated quadrupole moment Q (Stone, IAEA, INDC(NDS)-0833, 2021, and for Bi arXiv:2503.19488). A site's number counts its element's sites in the structure's order. The gradients are calculated with harder PAW data than usual, which can change the gradients at elements other than Bi by about a tenth.", "Spin–orbit coupling is left out, which can move the gradients at and beside Bi. In our tests it moved some heavy elements' by next to nothing, and Bi's in Bi₂Se₃ by over half.", "The remaining notes are on the crystal's structure and ground state.", "Without spin–orbit coupling, the gap in r²SCAN+rVV10 of a compound of Pb, Bi or Po can be far wider than the real one, as it is in PbTe and Bi₂Te₃.", "With spin–orbit coupling a gap in r²SCAN+rVV10 is usually too narrow, so it needn't be nearer the real one than the gap without."], "caution": "Some of these results are doubtful; see the notes after them.", "values": {"sites": {"Bi1": {"Vzz_1e21_V_per_m2": -10.2, "asymmetry": 0.98, "isotope": "209Bi", "quadrupole_coupling_size_MHz": 104, "highest_NQR_line_MHz": 15.9}, "Bi2": {"Vzz_1e21_V_per_m2": -25.5, "asymmetry": 0.07, "Vzz_axis": "at 20° to its shortest bond (to S)", "isotope": "209Bi", "quadrupole_coupling_size_MHz": 260, "highest_NQR_line_MHz": 43.4}, "S1": {"Vzz_1e21_V_per_m2": 4.77, "asymmetry": 0.75, "isotope": "33S", "quadrupole_coupling_size_MHz": 8.0, "highest_NQR_line_MHz": 4.36}, "S2": {"Vzz_1e21_V_per_m2": -2.85, "asymmetry": 0.03, "isotope": "33S", "quadrupole_coupling_size_MHz": 4.79, "highest_NQR_line_MHz": 2.4}, "S3": {"Vzz_1e21_V_per_m2": -8.67, "asymmetry": 0.25, "isotope": "33S", "quadrupole_coupling_size_MHz": 14.5, "highest_NQR_line_MHz": 7.35}}}, "structure": {"cell": {"a": 11.361, "b": 3.987, "c": 11.076}, "sites": [["Bi", "4c", 0.0132, 0.25, 0.1742], ["Bi", "4c", 0.3393, 0.25, 0.9672], ["S", "4c", 0.0491, 0.25, 0.6286], ["S", "4c", 0.2141, 0.25, 0.3067], ["S", "4c", 0.3784, 0.25, 0.5573]], "relaxed_in": "r²SCAN+rVV10", "starting_structure": "a measured one from the Crystallography Open Database"}, "ground_state": {"method": "r²SCAN+rVV10", "program": "our DFT code", "energy_above_hull_meV_per_atom": 0, "magnetic_order": "none"}, "notes_on_the_results": {"notes": ["By Löwdin's projections, Bi1's p orbital along the axis of Vzz holds 0.75 electrons, and the two across it 0.72 each on average; Bi2's p orbital along the axis of Vzz holds 0.78 electrons, and the two across it 0.71 each on average. These counts move charge from anions to cations, so they compare only between sites with like neighbours, and to about 0.03 electron. So small an imbalance says little about the gradient.", "Where the asymmetry is near 1, Vzz's sign and axis say little.", "The remaining notes are on the crystal's structure and ground state.", "Only estimates put some other structures of this formula higher, so one may still be lower. They rest partly on a stored DFT result in ABINIT's r²SCAN, shifted by a fit to the scale of our DFT code's r²SCAN+rVV10, and partly on a structure that a learned potential relaxed, and DFT didn't."]}, "run_times": {"this_property": ["Our DFT code, r²SCAN+rVV10 single point with electric field gradients (20 atoms, 90 k-points, 800 eV cutoff): 16 s on 16 vCPUs (AMD EPYC).", "Our DFT code, r²SCAN+rVV10 single point (20 atoms, 90 k-points): 22 s on 16 vCPUs (AMD EPYC).", "Together these used 10 vCPU-minutes."]}}